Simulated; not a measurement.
{"formula": "Ru2MnGe", "space_group": "Fm-3m", "property": "plasma frequency and Fermi velocity", "method": {"name": "r²SCAN", "program": "The DFT code and BoltzTraP2 26.3.1", "known_error": "In our tests on 28 metals, its plasma frequencies missed the measured ones by 13% in the median and were mostly too high, most of all in the magnets Fe and FeSn, at 1.7 and 2.6 times the measured."}, "notes": ["BoltzTraP2 interpolated the bands from 213 irreducible k-points. The sums over the Fermi surface are at 300 K, without spin–orbit coupling, averaged over magnetic domains. The plasma frequency is Drude's, unscreened. All electrons are taken to have one mean free path λ, which isn't calculated. Correlations that make electrons heavier are left out.", "These are the figures of the magnetic order that is given, and can change much with that order.", "The remaining notes are on the crystal's structure and ground state.", "r²SCAN can give a metal moments that are too large, or that the real one lacks, and can choose the wrong order."], "caution": "The crystal's structure or ground state is in some doubt; see the notes after the results.", "values": {"plasma_frequency_eV": 3.77, "rms_fermi_velocity_1e5_m_per_s": 3.71, "resistivity_times_mean_free_path_1e-16_ohm_m2": 13.7}, "structure": {"cell": {"a": 5.971}, "sites": [["Ru", "8c", 0.25, 0.25, 0.25], ["Mn", "4a", 0, 0, 0], ["Ge", "4b", 0.5, 0.5, 0.5]], "relaxed_in": "r²SCAN", "starting_structure": "a calculated one from the Materials Cloud three-dimensional crystals database, as copied in the data set Massive Atomic Diversity"}, "ground_state": {"method": "r²SCAN", "program": "dft", "energy_above_hull_meV_per_atom": 0, "magnetic_order": "antiferromagnetic"}, "notes_on_the_results": {"notes": ["The remaining notes are on the crystal's structure and ground state.", "In its magnetic order, a distortion shifts atoms by up to 0.01 Å, which is averaged out in the structure that is given."]}, "run_times": {"this_property": ["r²SCAN single point with band energies, 3 runs (8 atoms, 864 k-points, spin-polarised): from 11 s (bands at 98 k-points) to 14 s (bands at 320 k-points) on 16 vCPUs (AMD EPYC), summing to 38 s.", "BoltzTraP2, band interpolation and Boltzmann transport, 2 runs (8 atoms, 12 bands): 5 s (98 irreducible k-points) and 5 s (213 irreducible k-points) on 4 vCPUs (AMD EPYC).", "Together these used 11 vCPU-minutes."]}}